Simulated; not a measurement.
{"step": "RhH* + H* → Rh* + H2*", "face": "Rh(111)", "about": "Part of a network of reactions for the thermal atomic layer deposition of Rh on itself. The slab was cut from the crystal at rev-vdW-DF2's lattice (a = 3.811 Å), and is 6.6 Å thick, with its lowest 50% of atoms held. In rev-vdW-DF2's tests of this slab with Cl, CO and an adatom, a finer k-mesh than the energies' moved an energy of adsorption by up to 0.01 eV (0.6%), a wider cell (where the site was the same) by 0.04 eV (2.1%), and more held layers by 0.06 eV (3.0%), where the percentages are of those energies' mean size. The clean slab has no moment in rev-vdW-DF2, but r²SCAN+rVV10 has a magnetic state that is 3 meV an atom lower, which isn't used.", "method": "Plane-wave PAW DFT in our DFT code. rev-vdW-DF2 made the structures and vibrations, from starts that learned potentials proposed, and r²SCAN+rVV10, optB88-vdW and RPBE are single points on those structures. optB88-vdW is close kin to rev-vdW-DF2, so their agreement shows little, and RPBE has no dispersion, so it binds large fragments too weakly. A star marks what is adsorbed. Each fragment is alone in its cell on a clean face, where a film that grows is crowded and rough. Energies are electronic, with no zero-point energy unless they say so. The slab is Rh64, with its lowest 32 atoms held, in a cell of 1.01 nm² by 22.5 Å, with a dipole correction. Its k-mesh is 2×2 shifted for structures and 3×3 shifted for energies, which are extrapolated from a Gaussian smearing of 0.2 eV. Each energy had a search for lower electronic states. rev-vdW-DF2's also tested for a magnet, and the other methods have spin only where it found one. Wavenumbers are with the slab held still, so by the reduced mass the stretch of a bond to one of its atoms is too low, by up to about half where that atom is much the lighter. Reactants and products are each at their lowest found, and apart, from runs that aren't among those timed here. For a metal complex that any cycle doses, a whole silane, H2, O2, O3 and N2O, that is only among the forms in which it lands from the gas. Atoms count as bonded within 1.22 times the sum of their covalent radii plus 0.1 Å, and hollows of different stacking aren't told apart.", "search": "The learned potential PET-MAD began 36 scans and 80 guesses with the bonds half made, and refined the lowest. Another learned potential climbed from 32 copies of the lowest tops. DFT tried 2 of the lowest paths, and a lower one may exist. Moves between sites and conformers are taken to be faster than the step. One calculator jumped between all these structures, which is the likely cause of any warning on its trajectory's energy.", "known_errors": ["Against 15 barriers of small molecules on Ru, Rh, Ir and NiAl, derived from measurements (three are those of functionals that match molecular beams, one of them RPBE), the mean absolute error was 0.41 eV (46% of the mean size) in rev-vdW-DF2, 0.50 (55%) in r²SCAN+rVV10, 0.35 (39%) in optB88-vdW and 0.16 (18%) in RPBE. On average rev-vdW-DF2 put the 7 from the gas 0.56 eV (77%) too low, the 5 splittings on the surface 0.29 eV (31%) too low and the 3 recombinations 0.28 eV (22%) too high. In rev-vdW-DF2, 29 differences between them of over 0.2 eV (0.87 on average) were 58% off, and 86% had the right sign. So rev-vdW-DF2 missed our pass mark (0.2 eV and 25%, with differences under 50% off and 85% right in sign). RPBE met it. Trends between faces are barely tested. No measured case had a halogen, a precursor or a large ligand, or was on Mo or a silicide.", "In all 26 whole reactions that were checked against tabulated enthalpies (of metal halides, carbonyls and RuO₄), all four methods put the way from the gaseous precursor to the film too far uphill, by a mean 1.6 to 1.9 eV a molecule (47% to 57% of the mean size). Their spread doesn't show this error, and how it's shared among the steps is unknown.", "A random 162 steps were searched again on PET-MAD alone, about three times as hard and from another seed. In rev-vdW-DF2 its top was over 0.1 eV lower (about 14% of a typical barrier) in 24, and that much higher in 11. Only 10 of the lower ones were converged saddles that lead to the products, and those were at most 0.5 eV lower.", "As a test of the program alone, VASP made r²SCAN+rVV10 single points on the same structures for 1099 steps of smaller fragments without spin. Its barriers differed from our DFT code's by a mean 0.004 eV (0.6% of their mean size), and by at most 0.03."], "outcome": "The top is a saddle that was converged on DFT's forces, with a negative curvature along its mode. DFT relaxations from its two sides gave the structures before and after it. Those could stop at 0.05 eV/Å, so either may be a shelf and no true minimum.", "top_above_the_reactants_eV": {"rev-vdW-DF2": 0.67, "r²SCAN+rVV10": 0.72, "optB88-vdW": 0.68, "RPBE": 0.7, "range": "0.05 eV, 7% of their mean size (0.05 eV without RPBE)"}, "reaction_energy_eV": {"rev-vdW-DF2": 0.61, "r²SCAN+rVV10": 0.66, "optB88-vdW": 0.59, "RPBE": 0.61, "range": "0.07 eV, 11% of their mean size (0.07 eV without RPBE)", "signs": "agree"}, "rates": {"about": "By transition-state theory, at kT/h over the highest in free energy of the top and the two sides, with no tunnelling, diffusion or count of equivalent paths. Where two fragments meet, a constant is per site, and is to be multiplied by both coverages. The adsorbate's atoms vibrate harmonically on a rigid slab, with imaginary modes and those under 50 cm⁻¹ raised to that, which understates the entropy of what is loosely bound.", "°C": [200, 300, 400], "forward": {"rev-vdW-DF2_zero_point_change_to_the_top_eV": -0.05, "rev-vdW-DF2_prefactor_over_the_top_at_300_°C_per_s": "4.3e+13", "log10_rate_constant_per_s": {"rev-vdW-DF2": [6.8, 8.1, 9.0], "r²SCAN+rVV10": [6.3, 7.7, 8.7], "optB88-vdW": [6.8, 8.1, 9.0], "RPBE": [6.5, 7.9, 8.8], "range": [0.5, 0.4, 0.3], "range_without_RPBE": [0.5, 0.4, 0.3]}}, "backward": {"rev-vdW-DF2_zero_point_change_to_the_top_eV": -0.06, "rev-vdW-DF2_prefactor_over_the_top_at_300_°C_per_s": "7.5e+12", "log10_rate_constant_per_s": {"rev-vdW-DF2": [12.7, 12.8, 12.8], "r²SCAN+rVV10": [12.8, 12.8, 12.9], "optB88-vdW": [12.5, 12.7, 12.7], "RPBE": [12.5, 12.6, 12.7], "range": [0.3, 0.2, 0.2], "range_without_RPBE": [0.3, 0.1, 0.2]}}}, "in_rev-vdW-DF2": {"apart": {"RhH*": "Rh to 3 Rh; H to 1 Rh", "H*": "H to 3 Rh", "Rh*": "Rh to 3 Rh", "H2*": "H to 1 Rh (×2)"}, "along_the_path": {"before": {"eV_against_the_top_on_the_structures_mesh": -0.52, "parting_Rh1–H2_Å": 1.78, "forming_H2–H3_Å": 3.11, "bonded": "Rh to 3 Rh; H to 2 Rh; H to 3 Rh"}, "top": {"eV_against_the_top_on_the_structures_mesh": 0.0, "parting_Rh1–H2_Å": 2.91, "forming_H2–H3_Å": 1.09, "bonded": "Rh to 3 Rh; H to 1 Rh (×2)"}, "after": {"eV_against_the_top_on_the_structures_mesh": -0.01, "parting_Rh1–H2_Å": 2.85, "forming_H2–H3_Å": 0.95, "bonded": "Rh to 3 Rh; H to 1 Rh (×2)"}}, "at_the_top": {"bonds_to_the_slab_Å": {"Rh1–Rh(s)": [2.46, 2.46, 2.46], "H2–Rh(s)": [1.62], "H3–Rh(s)": [1.63]}, "bader_charge_e": -0.0, "bader_charges_e": {"Rh1": 0.01, "H2": -0.02, "H3": 0.0}, "work_function_eV": {"clean": 5.43, "with_it": 4.91}, "d_band_centre_of_the_bonded_atoms_when_clean_eV": -1.77, "largest_move_of_a_slab_atom_Å": 0.15, "wavenumbers_cm-1": "551i 88 91 141 184 263 305 1883 1911", "structure_Å": "Rh1 0.00 0.00 1.87; H2 -0.08 -2.91 1.76; H3 0.16 -3.95 1.55; Rh(s) -1.43 -0.82 0.04; Rh(s) 1.43 -0.83 0.04; Rh(s) -0.01 1.63 0.03; Rh(s) 0.00 -3.13 0.15"}}, "run_times": ["a search for a fragment's poses with the learned potential PET-MAD (66 atoms): 101 s on 16 vCPUs (AMD EPYC).", "a search for a step's saddles with the learned potential PET-MAD (67 atoms): 1,824 s on 16 vCPUs (AMD EPYC).", "rev-vdW-DF2 search for a saddle and its ends in our DFT code, with the learned potential PET-MAD choosing the steps, 2 runs (67 atoms): 711 to 746 s each on 16 vCPUs (AMD EPYC).", "rev-vdW-DF2 relaxation of a slab in our DFT code (64 atoms): 27 s on 16 vCPUs (AMD EPYC).", "rev-vdW-DF2 single point on a slab in our DFT code, with a search for lower electronic states, 3 runs (64 to 67 atoms): 21 to 375 s each on 16 vCPUs (AMD EPYC).", "r²SCAN+rVV10 single point on a slab in our DFT code, with a search for lower electronic states, 2 runs (64 to 67 atoms): 103 to 171 s each on 16 vCPUs (AMD EPYC).", "optB88-vdW single point on a slab in our DFT code, with a search for lower electronic states, 2 runs (64 to 67 atoms): 43 to 86 s each on 16 vCPUs (AMD EPYC).", "RPBE single point on a slab in our DFT code, with a search for lower electronic states, 2 runs (64 to 67 atoms): 26 to 55 s each on 16 vCPUs (AMD EPYC).", "searches for saddles and their ends with a learned potential, and not DFT (67 atoms): 14 s on one shared H100.", "rev-vdW-DF2 force constants of an adsorbate by finite differences in our DFT code (67 atoms): 319 s on 16 vCPUs (AMD EPYC)."]}